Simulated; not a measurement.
{"formula": "NdScO3", "space_group": "Pnma", "property": "relaxed structure and ground state", "method": {"name": "vdW-DF2", "program": "VASP 6.6.1", "in_general": "The crystal is relaxed with density functional theory in VASP, a plane-wave PAW code, using vdW-DF2, a nonlocal van der Waals functional, with spin. DFT starts from a learned potential's guess (PET-MAD or PET-OMat) where that lies near the starting structure, and from the starting structure too where the guess goes far. A few collinear magnetic orders are tried wherever a moment survives, and the relaxation keeps the starting symmetry unless such an order lowers it. All this is at 0 K, for perfectly ordered crystals, without zero-point energy, spin–orbit coupling or a Hubbard U. VASP gives the energies, forces and stresses, and our own optimiser moves the atoms and the cell, with the stress corrected for the finite cutoff.", "caveats": ["Holding 4f in the core can leave false steps in formation energy against La and Lu, which keep it in the valence. We haven't measured them in vdW-DF2. A frozen 4f shell overstates the lanthanides' contraction. In our r²SCAN tests against measured cells, insulators' volumes were typically 2% too large with Pr or Nd and 1 to 2% too small with Dy to Tm, against 0.5% too large with Y, La or Lu.", "Our PAW files hold the 4f electrons of Nd in the core, as those of a trivalent ion, so its 4f moments and levels are left out unless a method treats that shell by name."]}, "notes": ["Nd is calculated as trivalent, with its 4f electrons held in the core, so their moment and levels are left out.", "Holding 4f in the core can leave false steps in formation energy against La and Lu, which keep it in the valence. We haven't measured them in vdW-DF2. A frozen 4f shell overstates the lanthanides' contraction. In our r²SCAN tests against measured cells, insulators' volumes were typically 2% too large with Pr or Nd and 1 to 2% too small with Dy to Tm, against 0.5% too large with Y, La or Lu."], "values": {"volume_Å3_per_atom": 13.8, "density_g_per_cm3": 5.71, "formation_energy_eV_per_atom": -3.836, "band_gap_eV": 4.2, "least_direct_gap_eV": 4.2, "magnetic_order_without_4f_moments": "none"}, "structure": {"cell": {"a": 5.922, "b": 8.188, "c": 5.69}, "sites": [["Nd", "4c", 0.0558, 0.25, 0.4856], ["Sc", "4a", 0, 0, 0], ["O", "4c", 0.459, 0.25, 0.6086], ["O", "8d", 0.1994, 0.557, 0.698]], "relaxed_in": "vdW-DF2", "starting_structure": "a measured one from the Crystallography Open Database", "before_relaxation": {"space_group": "Pnma", "cell": {"a": 5.777, "b": 8.007, "c": 5.581}, "sites": [["Nd", "4c", 0.0526, 0.25, 0.4872], ["Sc", "4a", 0, 0, 0], ["O", "4c", 0.4573, 0.25, 0.6056], ["O", "8d", 0.1961, 0.5573, 0.6983]]}}, "measured": ["Measured at an unlisted temperature: a = 5.777 Å, b = 8.007 Å and c = 5.581 Å (Liferovich and Mitchell, Journal of Solid State Chemistry 177, 2188, 2004; COD 1532827). The relaxed volume is 6.9% larger. In the measured cell, the relaxed fractional coordinates put every atom within 0.03 Å of its measured place."], "notes_on_the_results": {"notes": ["Relaxed NdScO₃: space group Pnma, 20 atoms in the primitive cell, 13.80 Å³ per atom, 5.71 g/cm³", "Neighbours: Nd has 8 O at 2.38 to 2.92 Å [1 more O at 3.43 Å]. Sc has 6 O (2 at 2.14, 2 at 2.15 and 2 at 2.16 Å) [ScO₆ octahedron]. O1 has 2 Sc at 2.15 Å (144° apart) and 2 Nd at 2.38 and 2.49 Å. O2 has 2 Sc at 2.14 and 2.16 Å (146° apart) and 3 Nd (1 at 2.42, 1 at 2.70 and 1 at 2.92 Å). The shortest Nd–Sc distance is 3.33 Å and Nd–Nd 3.99 Å.", "Formation energy: −3.836 eV per atom, from double hcp Nd (space group P6_3/mmc), hcp Sc (space group P6_3/mmc) and O₂ molecules.", "Magnetism: no moments survive from a start with parallel spins. Nd's 4f moment is left out, since its 4f electrons are held in the core.", "Band gap (vdW-DF2): 4.20 eV, direct, at Γ."]}, "run_times": {"this_calculation": ["The learned potential PET-OMat, first guess at the structure, which DFT may not use (20 atoms): 8 s on 4 vCPUs (AMD EPYC).", "VASP, vdW-DF2 single point, 2 runs (20 atoms): 84 s (24 k-points, spin-polarised, light settings) and 2.0 min (72 k-points) on 32 vCPUs (AMD EPYC).", "The learned potential PET-OMat, finite-difference Hessian to precondition DFT's relaxation (20 atoms): 13 s on 4 vCPUs (AMD EPYC).", "VASP, vdW-DF2 relaxation (20 atoms, 24 k-points, 5 steps): 3.7 min on 32 vCPUs (Intel Xeon).", "VASP, vdW-DF2 single point with band energies (20 atoms, 36 k-points, bands at 76 k-points): 3.6 min on 32 vCPUs (Intel Xeon).", "Together these used 5.7 vCPU-hours."]}}